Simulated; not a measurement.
{"compound": "Ga3(CH2SiMe3)6(N3)3", "formula": "C24H66Ga3N9Si6", "g_per_mol": 858.5, "ligands_with_charges_guessed_from_their_bond_lengths": {"CH2SiMe3": "C[Si](C)(C)[CH2-], bound by 1 C", "N3": "[N-]=[N+]=[N-], bound by 1 N to 2 metal atoms"}, "crystal": "The start is a measured structure (at 218 K, Dingman et al., 2003, doi:10.1039/b307813b; COD 7013432). As it's used here, it's in P-1 and is made of molecules, with 2 C24H66Ga3N9Si6 in a primitive cell.", "method": "Plane-wave PAW DFT in VASP 6.6.1, at 520 eV, without spin–orbit coupling. rev-vdW-DF2 relaxed the crystal, with its cell and in its starting symmetry unless a mode at Γ proved clearly unstable, and the free molecule. r²SCAN-D4, r²SCAN+rVV10 and, in all but the dearest crystals, PBE0-D4 are single points on those structures. The compound is taken to stay this crystal and to evaporate whole: melting, other crystal forms, the loss of a ligand and decomposition weren't calculated, so a value doesn't show that it can be sublimed. Each molecule is in a cube that keeps it over 9 Å from its images, with a dipole correction. The crystal's k-mesh is 2×2×1 for its energies, in a primitive cell of 12.2×13.4×14.9 Å, and repeats over at least 10.5 Å for its relaxation. PBE0's exact exchange is cut off at 7 Å in both phases. No other size of molecule was tried in the vapour. Its vibrations weren't calculated, so it has no vapour pressure, and the crystal's stability is untested.", "known_errors": ["In a check against measurements, rev-vdW-DF2 met our marks for enthalpies and temperatures, but missed our mark for changes between like compounds. They're mostly halides, carbonyls, cyclopentadienyls and β-diketonates, with no amide or alkoxide. Some vibrations, single points and gases' shapes were redone after its first scores.", "On 69 measured crystals the enthalpy's mean error was 13% in rev-vdW-DF2, 13% in r²SCAN-D4, 19% in r²SCAN+rVV10 and 11% in PBE0-D4, with biases of +8%, +3%, +17% and +3%. Part of that is the measurements', as two of one compound differ by 13% on average, in the 39 that have several. In rev-vdW-DF2 the change between 92 like pairs was off by 14 kJ/mol (81% of its mean size), with the right sign in 40 of the 53 changes of 10 kJ/mol or more.", "On 29, the kelvins at which a measured pressure is reached were off by 8%, 12%, 8% and 12%, in that order of methods, and the pressures by a mean 1.0, 1.6, 1.0 and 1.7 powers of ten. For the 16 metal-organics, hypothetical packings included, log10 of the calculated pressure over the measured one averaged +1.2, +1.9, +0.1 and +2.4, and 9 M(acac)3's entropies of sublimation were 12 to 20% too high, which r²SCAN+rVV10's high enthalpies offset.", "Hypothetical packings were off by 24% in 25 enthalpies and 15% in 6 temperatures, in rev-vdW-DF2. The worst temperature, ZrBr4's, was off by -44%.", "A second DFT program, our DFT code, repeated 44 early crystals' static energies on the same structures. It differed by a mean 1.5% in r²SCAN+rVV10, but was always lower in rev-vdW-DF2: by 4 to 7% for compounds with carbon, and by up to 18% for halides.", "In small crystals, 680 eV (six tested) or finer grids (five) moved the static energies by 0.6% at most. Another 3 Å on the least vacuum and the mesh's least repeat (eleven) moved them by up to 0.3%, or 2% in SbI3. A larger cell for the vibrations moved six crystals' entropies by up to 1.6%, and their lowest optical modes by up to 7%, but in 39 whose first cell had forces of over 0.04 eV/Å it moved the entropy by up to 6%, and in 17 of those a low mode by 10 to 58%. ", "For a random 30 early molecules of over 35 atoms, a longer search of the gas's shapes, from another seed, gained at most 0.6 kJ/mol (0.3% of the static energy). "], "spin": {"net_unpaired_electrons": "0", "about": "No other spin of the crystal's own molecule was calculated. The monomer's spin was chosen separately."}, "sublimation": [{"change": "Ga3(CH2SiMe3)6(N3)3, crystal → Ga3(CH2SiMe3)6(N3)3, gas", "static_energy_kJ_per_mol": {"rev-vdW-DF2": 181.6, "r²SCAN-D4": 156.5, "r²SCAN+rVV10": 176.7, "PBE0-D4": 158.1, "range": "25.1 kJ/mol, 15% of their mean size"}, "enthalpy_at_298_K_kJ_per_mol_guessed_as_2RT_less": {"rev-vdW-DF2": 176.7, "r²SCAN-D4": 151.6, "r²SCAN+rVV10": 171.8, "PBE0-D4": 153.1, "range": "25.1 kJ/mol, 15% of their mean size"}}, {"change": "1/3 Ga3(CH2SiMe3)6(N3)3, crystal → GaC8H22N3Si2 (the monomer), gas", "static_energy_kJ_per_mol": {"rev-vdW-DF2": 147.6, "r²SCAN-D4": 147.5, "r²SCAN+rVV10": 156.4, "PBE0-D4": 150.8, "range": "8.9 kJ/mol, 6% of their mean size"}, "enthalpy_at_298_K_kJ_per_mol_guessed_as_2RT_less": {"rev-vdW-DF2": 142.6, "r²SCAN-D4": 142.5, "r²SCAN+rVV10": 151.4, "PBE0-D4": 145.8, "range": "8.9 kJ/mol, 6% of their mean size"}}], "parts_of_the_first_static_energy_kJ_per_mol": {"parting_the_rigid_molecules_in_rev-vdW-DF2": 193.1, "their_relaxing_in_the_gas_in_rev-vdW-DF2": -11.5, "the_D4_term_of_r²SCAN-D4": 121.3, "the_D4_term_of_PBE0-D4": 186.2}, "in_rev-vdW-DF2": {"mean_bonds_Å": {"measured": {"Ga–N": 2.054, "Ga–C": 1.948}, "relaxed_crystal": {"Ga–N": 2.089, "Ga–C": 1.961}, "gas": {"Ga–N": 2.083, "Ga–C": 1.964}}, "crystal": {"density_g_per_cm3": 1.259, "short_contacts_between_molecules_Å": {"C···H": 2.74, "H···H": 2.2, "N···H": 2.83}, "space_group": "P-1", "hall_symbol": "-P 1", "cell_Å_and_degrees": [12.234, 13.411, 14.877, 85.718, 68.473, 88.294], "fractional_sites": "Ga 0.9116 0.7373 0.2881; Ga 0.7219 0.6821 0.1476; Ga 0.7031 0.9261 0.2540; Si 0.9497 0.7023 0.4953; Si 0.1673 0.7722 0.1096; Si 0.7170 0.6735 0.9289; Si 0.5291 0.5230 0.2965; Si 0.4514 0.0028 0.2509; Si 0.8224 0.1052 0.3191; N 0.9354 0.4853 0.1812; N 0.6062 0.7484 0.4799; N 0.9156 0.8935 0.9973; N 0.8932 0.5634 0.1947; N 0.6793 0.7822 0.4118; N 0.8383 0.8647 0.0649; N 0.8483 0.6467 0.2090; N 0.7572 0.8190 0.3392; N 0.7553 0.8344 0.1374; C 0.8288 0.7886 0.5646; C 0.9702 0.6011 0.5823; C 0.0925 0.7725 0.4396; C 0.2476 0.7037 0.1823; C 0.2606 0.8786 0.0324; C 0.1399 0.6853 0.0263; C 0.5525 0.6787 0.9938; C 0.7690 0.8009 0.8679; C 0.7508 0.5788 0.8352; C 0.5653 0.4389 0.1931; C 0.3662 0.5157 0.3692; C 0.6139 0.4788 0.3752; C 0.4867 0.1392 0.2490; C 0.4959 0.9623 0.1240; C 0.2889 0.9803 0.3121; C 0.6814 0.0944 0.4285; C 0.9440 0.0436 0.3528; C 0.8531 0.2420 0.2824; C 0.9140 0.6468 0.3970; C 0.0279 0.8276 0.1943; C 0.7918 0.6350 0.0165; C 0.5677 0.6571 0.2502; C 0.5316 0.9248 0.3171; C 0.8095 0.0412 0.2149; H 0.8145 0.8515 0.5179; H 0.8509 0.8208 0.6219; H 0.7447 0.7485 0.5999; H 0.9796 0.6333 0.6452; H 0.8954 0.5489 0.6097; H 0.0505 0.5579 0.5464; H 0.0856 0.8396 0.3946; H 0.1619 0.7241 0.3937; H 0.1223 0.7969 0.4959; H 0.3281 0.6682 0.1344; H 0.1930 0.6446 0.2331; H 0.2736 0.7557 0.2249; H 0.2759 0.9341 0.0775; H 0.2155 0.9171 0.9876; H 0.3469 0.8525 0.9838; H 0.0990 0.6140 0.0633; H 0.2244 0.6669 0.9694; H 0.0836 0.7210 0.9895; H 0.5075 0.6954 0.9423; H 0.5269 0.7371 0.0462; H 0.5184 0.6066 0.0337; H 0.7381 0.8167 0.8073; H 0.8657 0.8057 0.8381; H 0.7354 0.8610 0.9179; H 0.7166 0.6023 0.7778; H 0.7103 0.5064 0.8693; H 0.8462 0.5665 0.8009; H 0.6609 0.4361 0.1521; H 0.5223 0.4640 0.1419; H 0.5360 0.3618 0.2207; H 0.3154 0.5391 0.3233; H 0.3409 0.5648 0.4300; H 0.3399 0.4387 0.3997; H 0.7085 0.4705 0.3328; H 0.5815 0.4052 0.4124; H 0.6041 0.5314 0.4311; H 0.5814 0.1543 0.2114; H 0.4608 0.1639 0.3232; H 0.4395 0.1867 0.2114; H 0.5915 0.9667 0.0840; H 0.4687 0.8843 0.1254; H 0.4534 0.0092 0.0821; H 0.2713 0.8999 0.3136; H 0.2384 0.0214 0.2731; H 0.2543 0.0017 0.3875; H 0.6056 0.1249 0.4120; H 0.6877 0.1365 0.4874; H 0.6615 0.0160 0.4575; H 0.9555 0.0775 0.4139; H 0.9245 0.9636 0.3743; H 0.0286 0.0487 0.2910; H 0.7816 0.2767 0.2622; H 0.9353 0.2543 0.2191; H 0.8595 0.2834 0.3416; H 0.8291 0.6067 0.4278; H 0.9815 0.5899 0.3647; H 0.0529 0.8803 0.2371; H 0.9859 0.8729 0.1509; H 0.7903 0.5524 0.0265; H 0.8855 0.6563 0.9843; H 0.5608 0.6995 0.3128; H 0.5013 0.6886 0.2217; H 0.4992 0.8472 0.3281; H 0.5110 0.9522 0.3898; H 0.8979 0.0220 0.1644; H 0.7714 0.0946 0.1740"}, "gas": {"Ga3(CH2SiMe3)6(N3)3": {"search": "The learned potential OrbMol-v2 relaxed 40 shaken starts, with any groups turned, and no other isomer tried. DFT relaxed the shape that it has in the crystal's start, and the potential's lowest. The second ended lower, by 0.8 kJ/mol.", "ligand_atoms_at_bonding_distance": "Ga has 2 C and 2 N (×3)", "dipole_D": 1.69, "structure_Å": "Ga -0.506 -1.798 1.007; Ga -1.625 1.426 -0.500; Ga 1.949 0.452 -0.562; Si 0.276 -3.521 3.684; Si -1.778 -3.737 -1.289; Si -2.969 3.106 -2.928; Si -2.313 2.987 2.281; Si 3.620 3.067 -1.383; Si 4.204 -1.870 -0.527; N -4.194 -0.870 1.135; N 1.410 0.681 3.177; N -0.189 -0.150 -3.643; N -3.110 -0.627 0.832; N 1.219 0.156 2.173; N -0.057 0.277 -2.584; N -1.954 -0.370 0.511; N 1.032 -0.407 1.095; N 0.091 0.738 -1.453; C 1.989 -2.757 3.862; C -0.372 -3.962 5.397; C 0.394 -5.098 2.656; C -2.832 -2.545 -2.295; C -2.809 -4.445 0.123; C -1.217 -5.149 -2.402; C -3.567 4.560 -1.889; C -1.210 3.473 -3.499; C -4.083 2.914 -4.433; C -4.092 2.977 1.656; C -1.961 4.656 3.082; C -2.113 1.631 3.571; C 5.324 2.269 -1.491; C 2.759 2.897 -3.052; C 3.819 4.897 -0.984; C 4.778 -0.846 0.952; C 3.464 -3.480 0.111; C 5.700 -2.258 -1.603; C -0.900 -2.300 2.866; C -0.250 -2.854 -0.624; C -2.998 1.527 -1.903; C -1.085 2.721 0.871; C 2.599 2.231 -0.038; C 2.915 -0.943 -1.552; H 2.426 -2.477 2.889; H 2.682 -3.470 4.337; H 1.961 -1.852 4.489; H 0.300 -4.668 5.910; H -0.462 -3.064 6.029; H -1.368 -4.429 5.337; H -0.593 -5.576 2.547; H 1.064 -5.827 3.140; H 0.789 -4.910 1.645; H -3.694 -3.071 -2.737; H -2.250 -2.105 -3.122; H -3.228 -1.719 -1.684; H -3.242 -3.657 0.761; H -2.208 -5.109 0.766; H -3.649 -5.039 -0.274; H -0.602 -4.773 -3.236; H -2.076 -5.687 -2.835; H -0.610 -5.880 -1.843; H -3.568 5.487 -2.485; H -2.920 4.731 -1.014; H -4.594 4.399 -1.522; H -1.181 4.388 -4.113; H -0.794 2.654 -4.108; H -0.537 3.632 -2.640; H -4.093 3.830 -5.045; H -5.121 2.697 -4.134; H -3.741 2.085 -5.074; H -4.382 2.005 1.225; H -4.261 3.750 0.890; H -4.785 3.179 2.490; H -2.087 5.479 2.360; H -0.928 4.701 3.464; H -2.641 4.845 3.929; H -2.346 0.634 3.165; H -2.794 1.807 4.420; H -1.084 1.603 3.965; H 5.264 1.202 -1.763; H 5.865 2.342 -0.534; H 5.937 2.769 -2.258; H 2.653 1.843 -3.361; H 1.751 3.341 -3.037; H 3.334 3.410 -3.840; H 2.839 5.398 -0.930; H 4.417 5.412 -1.752; H 4.320 5.040 -0.013; H 5.193 0.126 0.643; H 5.568 -1.382 1.503; H 3.961 -0.653 1.668; H 4.197 -4.040 0.714; H 2.585 -3.293 0.747; H 3.145 -4.130 -0.721; H 6.176 -1.335 -1.972; H 5.413 -2.859 -2.480; H 6.461 -2.824 -1.041; H -0.955 -1.378 3.472; H -1.917 -2.736 2.864; H 0.526 -3.607 -0.399; H 0.159 -2.206 -1.417; H -3.985 1.426 -1.416; H -2.883 0.649 -2.564; H -0.117 2.424 1.307; H -0.916 3.681 0.348; H 1.728 2.862 0.205; H 3.202 2.139 0.883; H 2.218 -1.665 -2.007; H 3.423 -0.422 -2.384"}, "GaC8H22N3Si2 (the monomer)": {"search": "The learned potential OrbMol-v2 relaxed 48 shaken starts, with its groups turned and its ligands swung about the metal. DFT relaxed the shape that it has in the crystal's start, and the potential's lowest. The second ended lower, by 2.9 kJ/mol. The potential then pulled loose donor atoms onto the metal, and searched again if that helped. DFT relaxed the result, which gained under 0.3 kJ/mol, if anything.", "net_unpaired_electrons": 0, "ligand_atoms_at_bonding_distance": "Ga has 2 C and 1 N", "dipole_D": 3.78, "structure_Å": "Ga 0.270 0.906 -0.234; Si -1.532 0.286 2.343; Si 2.253 -1.422 -1.284; N -3.100 1.184 -1.901; N -1.978 0.928 -1.819; N -0.792 0.629 -1.803; C -0.145 -0.706 3.147; C -2.587 1.087 3.679; C -2.601 -0.844 1.285; C 3.997 -2.071 -0.992; C 1.912 -1.284 -3.125; C 1.018 -2.610 -0.498; C -0.765 1.627 1.255; C 2.098 0.291 -0.495; H 0.490 -1.204 2.396; H -0.551 -1.490 3.806; H 0.505 -0.060 3.759; H -3.040 0.326 4.335; H -1.988 1.762 4.311; H -3.404 1.678 3.237; H -2.007 -1.386 0.530; H -3.379 -0.276 0.751; H -3.106 -1.600 1.908; H 4.133 -3.062 -1.454; H 4.212 -2.172 0.084; H 4.751 -1.394 -1.422; H 2.643 -0.622 -3.616; H 0.907 -0.872 -3.307; H 1.973 -2.270 -3.612; H 1.156 -2.687 0.593; H 1.133 -3.624 -0.915; H -0.022 -2.295 -0.691; H -0.104 2.263 1.869; H -1.565 2.263 0.840; H 2.608 0.325 0.482; H 2.604 1.022 -1.151"}}}, "run_times": ["r²SCAN single point on a molecule, to choose its spin, in VASP (108 atoms): 125 s on 32 vCPUs (Intel Xeon).", "rev-vdW-DF2 relaxation of a crystal and its cell in VASP (216 atoms): 1,097 s on 32 vCPUs (AMD EPYC).", "single points on a crystal, up to r²SCAN+rVV10, in VASP (216 atoms): 1,275 s on 32 vCPUs (Intel Xeon).", "single points on a crystal, up to PBE0, in VASP (216 atoms): 6,187 s on 32 vCPUs (Intel Xeon).", "rev-vdW-DF2 single point on a molecule in its crystal's shape, in VASP (108 atoms): 615 s on 32 vCPUs (Intel Xeon).", "a search of a molecule's shapes, with the learned potential OrbMol-v2, 4 runs (36 to 108 atoms): 68 to 506 s each on 8 vCPUs (AMD EPYC, Intel Xeon).", "rev-vdW-DF2 relaxation of a molecule in VASP, 2 runs (108 atoms): 1,427 to 4,114 s each on 32 vCPUs (AMD EPYC, Intel Xeon).", "single points on a molecule, up to r²SCAN+rVV10, in VASP (108 atoms): 1,290 s on 32 vCPUs (AMD EPYC).", "single points on a molecule, up to PBE0, in VASP (108 atoms): 4,533 s on 32 vCPUs (AMD EPYC).", "r²SCAN single point on a molecule, to choose its spin, in VASP (36 atoms): 58 s on 16 vCPUs (Intel Xeon).", "rev-vdW-DF2 relaxation of a molecule in VASP, 3 runs (36 atoms): 630 to 1,464 s each on 16 vCPUs (AMD EPYC, Intel Xeon).", "single points on a molecule, up to r²SCAN+rVV10, in VASP (36 atoms): 305 s on 16 vCPUs (AMD EPYC).", "single points on a molecule, up to PBE0, in VASP (36 atoms): 158 s on 16 vCPUs (AMD EPYC)."]}